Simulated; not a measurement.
{"series": "Pt(CH2CHCH2)* → Pt(CH2CHCH)* + H*, on the clean faces of conductors", "what_changes": "the face", "about": "These values are gathered from the members' own records, and the series may have further members that aren't given here. A pair of members is compared in the methods that have both. The methods disagree on it if two put it in opposite orders, each by more than any stated margin, and it's otherwise too close to tell if one is within that margin. Signs are counted likewise. A percentage is null where the mean size is within the margin. Agreement between methods doesn't show that they're right.", "quantities": [{"quantity": "the reaction's energy, in eV", "methods_and_checks": ["Plane-wave PAW DFT. rev-vdW-DF2 made the structures and vibrations, from starts that learned potentials proposed, and r²SCAN+rVV10, optB88-vdW and RPBE are single points on those structures. optB88-vdW is close kin to rev-vdW-DF2, so their agreement shows little, and RPBE has no dispersion, so it binds large fragments too weakly. A star marks what is adsorbed. Each fragment is alone in its cell on a clean face, where a film that grows is crowded and rough. Energies are electronic, with no zero-point energy unless they say so. Against 9 binding energies of H, O and small molecules on Ru, Rh and Ir, derived from measurements, the mean absolute error was 0.33 eV (29% of the mean size) in rev-vdW-DF2, 0.49 (43%) in r²SCAN+rVV10, 0.33 (29%) in optB88-vdW and 0.29 (25%) in RPBE. In rev-vdW-DF2, all of them were too strong. RPBE's error is mostly that of NH₃ and two alkanes, which it binds too weakly or not at all. In rev-vdW-DF2, 7 differences between them of over 0.2 eV (0.61 on average) were 25% off, and 100% had the right sign. So rev-vdW-DF2 missed our pass mark (0.2 eV and 25%, with differences under 50% off and 85% right in sign). Trends between faces are barely tested. No measured case had a halogen, a precursor or a large ligand, or was on Mo or a compound. In all 26 whole reactions that were checked against tabulated enthalpies (of metal halides, carbonyls and RuO₄), all four methods put the way from the gaseous precursor to the film too far uphill, by a mean 1.6 to 1.9 eV a molecule (47% to 57% of the mean size). Their spread doesn't show this error, and how it's shared among the steps is unknown."], "members": [{"member": "Pt(111)", "rev-vdW-DF2": 0.24, "r²SCAN+rVV10": 0.1, "optB88-vdW": 0.35, "RPBE": 0.58}, {"member": "PtSi(011)", "rev-vdW-DF2": -0.09, "r²SCAN+rVV10": -0.23, "optB88-vdW": -0.07, "RPBE": -0.04}], "agreement": {"margin": 0.05, "all methods but RPBE": {"on_each_member's_sign": {"agree": 2, "disagree": 0}, "on_each_pair's_order": {"agree": 1, "disagree": 0}}, "all methods": {"on_each_member's_sign": {"agree": 1, "disagree": 0, "too_close_to_tell": 1}, "on_each_pair's_order": {"agree": 1, "disagree": 0}}, "r²SCAN+rVV10 against rev-vdW-DF2": {"on_each_member's_sign": {"agree": 2, "disagree": 0}, "on_each_pair's_order": {"agree": 1, "disagree": 0}, "mean_difference": -0.14, "mean_absolute_difference_as_percent_of_the_mean_size": 84.8, "mean_absolute_difference_in_changes_between_members_as_percent_of_their_mean_size": 0.0}, "optB88-vdW against rev-vdW-DF2": {"on_each_member's_sign": {"agree": 2, "disagree": 0}, "on_each_pair's_order": {"agree": 1, "disagree": 0}, "mean_difference": 0.065, "mean_absolute_difference_as_percent_of_the_mean_size": 39.4, "mean_absolute_difference_in_changes_between_members_as_percent_of_their_mean_size": 27.3}, "RPBE against rev-vdW-DF2": {"on_each_member's_sign": {"agree": 1, "disagree": 0, "too_close_to_tell": 1}, "on_each_pair's_order": {"agree": 1, "disagree": 0}, "mean_difference": 0.195, "mean_absolute_difference_as_percent_of_the_mean_size": 118.2, "mean_absolute_difference_in_changes_between_members_as_percent_of_their_mean_size": 87.9}}}, {"quantity": "the barrier, as the rise from the reactants to the highest of them, the top and the products, in eV", "methods_and_checks": ["Plane-wave PAW DFT. rev-vdW-DF2 made the structures and vibrations, from starts that learned potentials proposed, and r²SCAN+rVV10, optB88-vdW and RPBE are single points on those structures. optB88-vdW is close kin to rev-vdW-DF2, so their agreement shows little, and RPBE has no dispersion, so it binds large fragments too weakly. A star marks what is adsorbed. Each fragment is alone in its cell on a clean face, where a film that grows is crowded and rough. Energies are electronic, with no zero-point energy unless they say so. Against 15 barriers of small molecules on Ru, Rh, Ir and NiAl, derived from measurements (three are those of functionals that match molecular beams, one of them RPBE), the mean absolute error was 0.41 eV (46% of the mean size) in rev-vdW-DF2, 0.50 (55%) in r²SCAN+rVV10, 0.35 (39%) in optB88-vdW and 0.16 (18%) in RPBE. On average rev-vdW-DF2 put the 7 from the gas 0.56 eV (77%) too low, the 5 splittings on the surface 0.29 eV (31%) too low and the 3 recombinations 0.28 eV (22%) too high. In rev-vdW-DF2, 29 differences between them of over 0.2 eV (0.87 on average) were 58% off, and 86% had the right sign. So rev-vdW-DF2 missed our pass mark (0.2 eV and 25%, with differences under 50% off and 85% right in sign). RPBE met it. Trends between faces are barely tested. No measured case had a halogen, a precursor or a large ligand, or was on Mo or a silicide. In all 26 whole reactions that were checked against tabulated enthalpies (of metal halides, carbonyls and RuO₄), all four methods put the way from the gaseous precursor to the film too far uphill, by a mean 1.6 to 1.9 eV a molecule (47% to 57% of the mean size). Their spread doesn't show this error, and how it's shared among the steps is unknown."], "members": [{"member": "Pt(111)", "rev-vdW-DF2": 0.68, "r²SCAN+rVV10": 0.65, "optB88-vdW": 0.78, "RPBE": 0.97}, {"member": "PtSi(011)", "rev-vdW-DF2": 1.05, "r²SCAN+rVV10": 1.1, "optB88-vdW": 1.08, "RPBE": 1.07}], "agreement": {"margin": 0.05, "all methods but RPBE": {"on_each_member's_sign": {"agree": 2, "disagree": 0}, "on_each_pair's_order": {"agree": 1, "disagree": 0}}, "all methods": {"on_each_member's_sign": {"agree": 2, "disagree": 0}, "on_each_pair's_order": {"agree": 1, "disagree": 0}}, "r²SCAN+rVV10 against rev-vdW-DF2": {"on_each_member's_sign": {"agree": 2, "disagree": 0}, "on_each_pair's_order": {"agree": 1, "disagree": 0}, "mean_difference": 0.01, "mean_absolute_difference_as_percent_of_the_mean_size": 4.6, "mean_absolute_difference_in_changes_between_members_as_percent_of_their_mean_size": 21.6}, "optB88-vdW against rev-vdW-DF2": {"on_each_member's_sign": {"agree": 2, "disagree": 0}, "on_each_pair's_order": {"agree": 1, "disagree": 0}, "mean_difference": 0.065, "mean_absolute_difference_as_percent_of_the_mean_size": 7.5, "mean_absolute_difference_in_changes_between_members_as_percent_of_their_mean_size": 18.9}, "RPBE against rev-vdW-DF2": {"on_each_member's_sign": {"agree": 2, "disagree": 0}, "on_each_pair's_order": {"agree": 1, "disagree": 0}, "mean_difference": 0.155, "mean_absolute_difference_as_percent_of_the_mean_size": 17.9, "mean_absolute_difference_in_changes_between_members_as_percent_of_their_mean_size": 73.0}}}]}